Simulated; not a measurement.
{"material": "amorphous Si₆₆Al₁₄Ti₁₂B₈ oxide", "nominal_atomic_percent": {"Al": 4.84, "B": 2.77, "O": 65.4, "Si": 22.84, "Ti": 4.15}, "how_its_cells_were_made": "The learned potential PET-MAD-S 1.6 cooled 6 melts of about 101 atoms (starting temperature 4200 to 4500 K) at 120 K/ps, with its pressure corrected to DFT's, to 45% of their starting temperature, and then to 300 K in a few ps. VASP, in r²SCAN+rVV10 without spin, then relaxed each glass's atoms and volume at 0 K. Springs kept the hot anions from pairing. So fast a quench leaves more disorder than a real glass has, and the composition may really crystallise or unmix.", "cells": 6, "density": {"method": "The volume that VASP's r²SCAN+rVV10 gave after the learned potential's quench.", "known_error": "It was 4% from the measured density (root mean square) in 45 oxide glasses and dense films.", "g_per_cm3": 2.48}, "thermal_conductivity": {"method": "Calculated by the harmonic theory of Allen and Feldman, in r²SCAN+rVV10 without spin, by our plane-wave PAW DFT code. That relaxed each cell's atoms again at its volume, to 0.003 eV/Å, and found its force constants by perturbation theory, at 500 eV and Γ. They were interpolated to 4×4×4 wavevectors, with the long-ranged forces of the Born charges. A mode's diffusivity sums its couplings to the others by the heat flux, and we gave that sum's delta function a Gaussian's standard deviation of 1.5 meV, which is four spacings of the lower half of the modes. The modes have Bose–Einstein statistics, and the structure is frozen at every temperature. Anharmonicity, the long free paths of sound waves, any electrons' heat and a film's interfaces are left out.", "known_error": "It usually reads low, and it failed its check on films. For about 55 bulk oxide glasses at room temperature, it gave a median 0.8 of the measured value, and 0.65 to 1.1 for eight in ten. About a quarter of those were measured as diffusivities, which we multiplied by our own heat capacities. For 19 oxide and nitride films the median was 0.8 too, but that range was 0.5 to 1.6, and it predicted the changes between one laboratory's films no better than assuming none. In–Zn and In–Ga–Zn oxides read 0.45 to 0.75, and no oxide of Hf or Zr could be checked. Other temperatures are nearly unchecked, and the cold values can be much lower still, as Si₃N₄'s was at 100 K.", "numerical_tests": "In tests on three to fourteen oxide cells each, other k-points, a higher cutoff or HSE06 moved the value at 300 K by under 2%. Twice the atoms moved Al₂O₃'s by 2%, and SiO₂'s by −1 ± 8%. VASP's force constants, with our own sum, agreed within 3% in two cells.", "cautions": ["Some of these results are doubtful; see the notes after them."], "at_300_k_w_per_m_k": 0.885, "its_standard_error_over_the_cells": 0.03, "by_cell_at_300_k_w_per_m_k": {"1": 0.815, "2": 0.959, "3": 0.943, "4": 0.954, "5": 0.869, "6": 0.769}, "thermal_diffusivity_at_300_k_mm2_per_s": 0.484, "by_temperature_w_per_m_k": {"100 K": 0.441, "150 K": 0.613, "200 K": 0.732, "250 K": 0.819, "300 K": 0.885, "400 K": 0.975, "500 K": 1.03, "600 K": 1.07}, "notes_on_the_results": {"cautions": ["In cells 3 and 4, some interpolated modes away from Γ are imaginary, and are left out."]}}, "minimum_thermal_conductivity": {"method": "Cahill and Pohl's formula, for comparison, with the speeds of sound from Voigt's averages of VASP's r²SCAN+rVV10 elastic constants. For those a learned potential proposed how the ions follow a strain.", "known_error": "For about 75 oxides and nitrides, the value at 300 K was a median 1.0 times the measured one, and 0.7 to 1.6 for eight in ten. Such cells' Young's moduli average about a fifth under the measured ones, so the speeds are probably a tenth low.", "longitudinal_and_transverse_speeds_km_per_s": [5.69, 3.39], "at_300_k_w_per_m_k": 1.1, "at_high_temperature_w_per_m_k": 1.2}, "thermodynamics": {"method": "Our harmonic sums over the same r²SCAN+rVV10 modes of our DFT code, at constant volume.", "known_error": "They weren't checked against measurements. They leave out anharmonicity, expansion, the glass transition and the configurational entropy.", "heat_capacity_j_per_g_k": {"100 K": 0.263, "150 K": 0.414, "200 K": 0.541, "250 K": 0.648, "300 K": 0.737, "400 K": 0.872, "500 K": 0.963, "600 K": 1.03}, "vibrational_entropy_at_300_k_j_per_k_and_mole_of_atoms": 14.4, "zero_point_energy_mev_per_atom": 101.0}, "vibrations": {"method": "Our sums over the same harmonic r²SCAN+rVV10 modes and Allen–Feldman diffusivities of our DFT code, with the cells pooled. A participation ratio is 1 where all atoms share a mode's energy equally.", "known_error": "They weren't checked against measurements. In four cells of various glasses, VASP's wavenumbers agreed within about 5 cm⁻¹ (root mean square). So small a cell describes the lowest band poorly, and overstates a localised mode's participation ratio.", "columns": ["per cent of the modes", "their mean diffusivity in mm²/s", "per cent of the conductivity at 300 K", "their mean participation ratio at Γ", "per cent of the infrared intensity at Γ, by the Born charges of every cell"], "by_wavenumber_per_cm": {"0 to 100": [5.9, 0.894, 17.8, 0.46, 0.1], "100 to 200": [12.0, 0.702, 27.6, 0.48, 0.4], "200 to 300": [12.7, 0.546, 21.0, 0.46, 1.5], "300 to 400": [12.9, 0.418, 14.6, 0.46, 5.4], "400 to 500": [10.8, 0.301, 7.7, 0.43, 8.6], "500 to 600": [6.6, 0.269, 3.5, 0.36, 5.1], "600 to 700": [6.5, 0.274, 2.9, 0.29, 5.2], "700 to 800": [6.7, 0.224, 1.9, 0.28, 6.6], "800 to 900": [5.9, 0.143, 0.9, 0.18, 11.0], "900 to 1000": [4.5, 0.132, 0.4, 0.12, 15.9], "1000 to 1100": [7.1, 0.208, 0.8, 0.18, 22.5], "1100 to 1200": [5.6, 0.253, 0.6, 0.17, 9.4], "1200 to 1300": [1.4, 0.158, 0.1, 0.06, 2.3], "1300 to 1400": [0.7, 0.123, 0.0, 0.03, 2.5], "1400 to 1500": [0.7, 0.095, 0.0, 0.03, 2.9], "1500 to 1600": [0.1, 0.049, 0.0, 0.02, 0.5]}}, "dielectric_response": {"method": "Perturbation theory in r²SCAN+rVV10 by our DFT code, on a shifted 2×2×2 mesh, with the ions' part from the harmonic modes at Γ. One soft mode can dominate that part in a cell, so these are medians over every cell.", "known_error": "These weren't themselves checked against measurements. In 356 oxide cells both constants were a median 2% above those of a method in VASP, whose static constant erred by about 25% against measured oxides. That one was 1.6 to 1.8 times too high for five of nine films with much La or Zr, and only 0.4 to 0.6 of the four highest measured constants, those of Nb₂O₅, SrTa₂O₆, LaLuO₃ and a bismuth borate.", "electronic_dielectric_constant": 2.45, "static_dielectric_constant": 5.27, "mean_born_charges_e": {"Al": 2.78, "B": 2.28, "O": -1.71, "Si": 3.35, "Ti": 3.71}}, "run_times": ["r²SCAN+rVV10 relaxation, perturbation theory with a field and Allen–Feldman sums in our DFT code, 6 runs (99 to 101 atoms): 420 to 493 s each on 16 vCPUs (AMD EPYC)."]}